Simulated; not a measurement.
{"formula": "KHF2", "space_group": "I4/mcm", "property": "Seebeck coefficient against doping and temperature", "of": {"carriers": "holes"}, "method": {"name": "Boltzmann equation at a constant relaxation time, on r²SCAN's bands with spin–orbit coupling", "program": "The DFT code and BoltzTraP2 26.3.1", "known_error": "In our only tests with gaps over 1 eV in r²SCAN, on three oxides and TiCoSb, whose gaps reach 2.2 eV, it fell short of all 14 measured coefficients, typically by a third."}, "notes": ["BoltzTraP2 interpolated the bands from 117 k-points that symmetry leaves distinct, and misses further points near the edges by about 1 meV.", "Each mass is that of one parabolic band with as many holes and the same conductivity or Seebeck coefficient.", "While one sign of carrier conducts, the coefficient depends on how the relaxation time changes with energy, and not on its length. The second set of values has scattering in proportion to the density of states, which in doped crystals missed measurements by more, nearly always falling short, and sometimes had the wrong sign.", "Doping only moves the Fermi level in the static crystal's bands, which is crude at 10²¹ per cm³. Phonon drag and polarons are left out, and whether the crystal can be so doped or so heated isn't calculated.", "The remaining notes are on the crystal's structure and ground state.", "The gap of a halide in r²SCAN is typically 25 to 35% too narrow, by our tests."], "caution": "Some of these results are doubtful; see the notes after them.", "structure": {"cell": {"a": 5.615, "c": 6.731}, "sites": [["K", "4a", 0, 0, 0.25], ["H", "4d", 0, 0.5, 0], ["F", "8h", 0.1434, 0.6434, 0]], "relaxed_in": "r²SCAN", "starting_structure": "a measured one from the Crystallography Open Database"}, "values": {"net_doping_per_cm3": [1e+18, 1e+19, 1e+20, 1e+21], "seebeck_coefficient_microvolt_per_K": {"300 K": [825, 627, 430, 248], "600 K": [911, 713, 515, 317], "900 K": [941, 743, 544, 346]}, "seebeck_coefficient_with_scattering_by_density_of_states_microvolt_per_K": {"300 K": [705, 507, 312, 140], "600 K": [835, 637, 439, 247], "900 K": [898, 699, 501, 305]}, "seebeck_coefficient_by_axis_microvolt_per_K": {"a": {"300 K": [826, 628, 432, 249], "600 K": [910, 712, 514, 316], "900 K": [939, 741, 542, 344]}, "c": {"300 K": [772, 574, 380, 219], "600 K": [944, 746, 549, 356], "900 K": [999, 802, 604, 407]}}, "conductivity_over_relaxation_time_1e18_per_ohm_m_s": {"300 K": [0.0042, 0.042, 0.42, 4.0], "600 K": [0.0031, 0.031, 0.31, 3.0], "900 K": [0.0022, 0.022, 0.22, 2.2]}, "conductivity_over_relaxation_time_by_axis_1e18_per_ohm_m_s": {"a": {"300 K": [0.0062, 0.062, 0.61, 5.9], "600 K": [0.0045, 0.045, 0.45, 4.4], "900 K": [0.0032, 0.032, 0.32, 3.1]}, "c": {"300 K": [0.00034, 0.0034, 0.033, 0.26], "600 K": [0.00023, 0.0023, 0.023, 0.22], "900 K": [0.00021, 0.0021, 0.021, 0.2]}}, "fermi_level_below_the_valence_band_top_eV": {"300 K": [-0.17, -0.11, -0.05, 0.01], "600 K": [-0.42, -0.3, -0.18, -0.06], "900 K": [-0.69, -0.52, -0.34, -0.16]}, "conductivity_mass_in_electron_masses": {"300 K": [6.7, 6.7, 6.7, 7.0], "600 K": [9.2, 9.2, 9.2, 9.4], "900 K": [13, 13, 13, 13]}, "seebeck_mass_in_electron_masses": {"300 K": [13, 13, 13, 14], "600 K": [13, 13, 13, 13], "900 K": [11, 11, 11, 11]}, "highest_power_factor_over_relaxation_time_1e10_W_per_m_K2_s": {"300 K": 25, "600 K": 30, "900 K": 26}, "doping_at_that_power_factor_per_cm3": {"300 K": 1e+21, "600 K": 1e+21, "900 K": 1e+21}, "seebeck_coefficient_at_that_power_factor_microvolt_per_K": {"300 K": 248, "600 K": 317, "900 K": 346}, "gap_of_these_bands_eV": 7.99}, "ground_state": {"method": "r²SCAN", "program": "dft", "energy_above_hull_meV_per_atom": 0, "magnetic_order": "none"}, "notes_on_the_results": {"notes": ["The holes are so heavy that they may hop rather than move in bands, which the calculation assumes.", "The bands have a gap of 7.99 eV, against a gap of 7.99 eV without spin–orbit coupling.", "Within 0.3 eV of their top, the valence bands have maxima at the zone-boundary point k = (0, 0, 1) (one valley), at Γ (one valley, 0.06 eV lower), at Γ (one valley, 0.10 eV lower), at the zone-boundary point k = (0.5, 0.5, 0.5) (2 valleys, 0.13 eV lower) and further off at other points. Here k is in the reciprocal axes of the conventional cell. Valleys with a barrier of under 15 meV between them count as one.", "The values without an axis are for grains of all orientations side by side. It can conduct under 5% as well along c as it does at best, so the coefficient there is of little use.", "The highest power factor is sought among the dopings of 10¹⁷ to 10²¹ per cm³ that give the coefficient the carriers' own sign, and leave the Fermi level within 0.5 eV of the gap. At 300, 600 and 900 K it is still rising at one of those limits."]}, "run_times": {"this_property": ["r²SCAN+SOC single point with band energies, 2 runs (8 atoms, 5×5×5 k-mesh): 6 s (bands at 40 k-points) and 8 s (bands at 97 k-points) on 16 vCPUs (AMD EPYC).", "r²SCAN+SOC single point with band energies (8 atoms, 5×5×5 k-mesh, bands at 16 k-points): 20 s on 4 vCPUs (Intel Xeon).", "BoltzTraP2, band interpolation and Boltzmann transport (8 atoms, 11 bands, 117 irreducible k-points): 10 s on 4 vCPUs (AMD EPYC).", "BoltzTraP2, band interpolation and search for valleys (8 atoms, 11 bands, 117 irreducible k-points): 4 s on 4 vCPUs (AMD EPYC).", "Together these used 6.0 vCPU-minutes."]}}